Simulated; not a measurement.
{"material": "amorphous La₁O₀.₉₁N₀.₃₉ on InSb", "family": "amorphous insulators on silicon, germanium and other cubic channels", "design": {"channel": "InSb", "host": "La", "guest": "La", "share": 0.1, "nitrogen": 0.3}, "what": "one periodic stack of amorphous La₁O₀.₉₁N₀.₃₉ and InSb(001), with two interfaces", "formula": "In48La71N31O72Sb40", "method": "A stack is periodic, with two abrupt interfaces on InSb(001), and has no native oxide, interlayer, hydrogen or fixed charge. Both of the channel's faces end in In. The insulator has just enough extra anions to take the electrons of the faces' cut bonds. The insulator was melted and quenched between the faces by the learned potential PET-MAD, with every mass set to 25 u, under restraints that keep the channel whole, its back bonds free of anions, the anions apart and the film unpolarised. Then r²SCAN relaxed it for up to about eight steps at one k-point, with the channel's inner planes held, and lined up the two sides by the potentials at their atoms. The insulator's edges are medians over 6 cells of the glass alone, which PET-MAD quenched and r²SCAN relaxed. They are from PBE0 with 1/ε∞ of exact exchange, in one snapshot of PET-MAD's zero-point and 300 K vibrations. The channel's edges are HSE06's at r²SCAN's lattice, with the valence edge raised as spin–orbit coupling raises r²SCAN's. The code is our DFT code, but for the channel's lattice and spin–orbit shift and the glass's ε∞, which are VASP's.", "check_against_measurements": {"summary": "This method failed its check, against internal photoemission from one group on 12 channels and photoemission from seven groups on silicon. Between channels, a change in the insulator's conduction edge over the channel's valence edge was 0.68 eV off (root mean square), where 0.5 was allowed and predicting no change gives 0.70. A change of insulator was 0.69 eV off for electrons, against 0.64, and 0.87 for holes, against 0.92. Without silica, both were about twice as far off as predicting no change. Against internal photoemission, the conduction edges of insulators other than silica lay 0.5 eV too low on silicon, on average, and 0.5 eV too high on germanium. Barriers for holes were 0.7 eV too high on average, and Al₂O₃'s and HfO₂'s on silicon 0.9 to 2.3 eV too high. Nine of the alloy channels weren't compared, SiGe among them. The channel's gap, which the barrier for electrons subtracts, is unchecked, as are the density, the permittivity and the bonds.", "properties": {}}, "caveats": ["The potential feels no long-range field, and it sets where the ions near the interface end up, and so the interface's dipole. Melting eight pairs again in r²SCAN moved their mean barriers by up to 0.7 eV, and the standard errors leave that out.", "A stack has a gap if r²SCAN gives it over 0.3 eV at its one k-point. The others are averaged in, and the mean is unsound if they are the majority.", "By our own rule, a cell is partly crystallised if its cations' strongest Bragg peak is over half a perfect crystal's. Glassy ones have 0.15 to 0.4 of it, and some lie between.", "The hybrid's gaps of these glasses can miss those of real films by about 2 eV either way. Silica's is 9.9 eV against a measured 8.9 (Afanas'ev and Stesmans, 2000)."], "caution": "Some of these results are doubtful; see the notes after them.", "this_stack": {"electron_barrier_ev": 1.735, "hole_barrier_ev": 1.047, "r2scan_gap_at_one_k_point_ev": 0.236}, "mean_of_all_stacks": {"electron_barrier_ev": 2.077, "hole_barrier_ev": 0.706, "percent_with_a_gap": 60.0}, "partly_crystallised": false, "strongest_bragg_peak_of_the_cations": 0.288, "mean_atom_of_the_channel_faces": {"bonds_to_insulator_anions": 2.062, "bonds_to_insulator_cations": 0.0, "bonds_along_the_face": 0.0, "share_with_under_four_bonds": 0.062}, "largest_force_left_ev_angstrom": 0.072, "quench_ps": 13.8, "structure_from_learned_potential": {"lattice_angstrom": [[13.113, 0.0, 0.0], [0.0, 13.113, 0.0], [0.0, 0.0, 37.354]], "sites_fractional": [["In", 0.0307, 0.007, 0.4313], ["In", 0.1923, 0.2166, 0.4591], ["In", 0.0021, 0.477, 0.4349], ["In", 0.2949, 0.7793, 0.44], ["In", 0.4727, 0.9977, 0.4389], ["In", 0.788, 0.3203, 0.4192], ["In", 0.536, 0.5165, 0.4376], ["In", 0.6837, 0.7252, 0.4473], ["Sb", 0.1356, 0.3552, 0.3967], ["Sb", 0.3526, 0.1396, 0.4026], ["Sb", 0.1464, 0.8686, 0.392], ["Sb", 0.3843, 0.6242, 0.3966], ["Sb", 0.6144, 0.383, 0.3861], ["Sb", 0.8704, 0.1244, 0.396], ["Sb", 0.6174, 0.8783, 0.3988], ["Sb", 0.8717, 0.6378, 0.4031], ["In", 0.9998, 0.2476, 0.3507], ["In", 0.2593, 0.0093, 0.3506], ["In", 0.9972, 0.7469, 0.3528], ["In", 0.2485, 0.4966, 0.352], ["In", 0.4856, 0.2375, 0.3511], ["In", 0.7475, 0.9976, 0.3514], ["In", 0.5031, 0.7543, 0.3505], ["In", 0.7614, 0.5147, 0.3512], ["Sb", 0.125, 0.125, 0.3072], ["Sb", 0.375, 0.375, 0.3072], ["Sb", 0.125, 0.625, 0.3072], ["Sb", 0.375, 0.875, 0.3072], ["Sb", 0.625, 0.125, 0.3072], ["Sb", 0.875, 0.375, 0.3072], ["Sb", 0.625, 0.625, 0.3072], ["Sb", 0.875, 0.875, 0.3072], ["In", 0.0, 0.0, 0.2633], ["In", 0.25, 0.25, 0.2633], ["In", 0.0, 0.5, 0.2633], ["In", 0.25, 0.75, 0.2633], ["In", 0.5, 0.0, 0.2633], ["In", 0.75, 0.25, 0.2633], ["In", 0.5, 0.5, 0.2633], ["In", 0.75, 0.75, 0.2633], ["Sb", 0.125, 0.375, 0.2194], ["Sb", 0.375, 0.125, 0.2194], ["Sb", 0.125, 0.875, 0.2194], ["Sb", 0.375, 0.625, 0.2194], ["Sb", 0.625, 0.375, 0.2194], ["Sb", 0.875, 0.125, 0.2194], ["Sb", 0.625, 0.875, 0.2194], ["Sb", 0.875, 0.625, 0.2194], ["In", 0.0, 0.25, 0.1755], ["In", 0.25, 0.0, 0.1755], ["In", 0.0, 0.75, 0.1755], ["In", 0.25, 0.5, 0.1755], ["In", 0.5, 0.25, 0.1755], ["In", 0.75, 0.0, 0.1755], ["In", 0.5, 0.75, 0.1755], ["In", 0.75, 0.5, 0.1755], ["Sb", 0.125, 0.125, 0.1316], ["Sb", 0.375, 0.375, 0.1316], ["Sb", 0.125, 0.625, 0.1316], ["Sb", 0.375, 0.875, 0.1316], ["Sb", 0.625, 0.125, 0.1316], ["Sb", 0.875, 0.375, 0.1316], ["Sb", 0.625, 0.625, 0.1316], ["Sb", 0.875, 0.875, 0.1316], ["In", 0.9937, 0.0069, 0.0877], ["In", 0.2462, 0.2542, 0.087], ["In", 0.0032, 0.4996, 0.0852], ["In", 0.2449, 0.7542, 0.0885], ["In", 0.5019, 0.0001, 0.0876], ["In", 0.748, 0.252, 0.0896], ["In", 0.5029, 0.4967, 0.0886], ["In", 0.761, 0.7397, 0.0862], ["Sb", 0.129, 0.3785, 0.0347], ["Sb", 0.3775, 0.131, 0.0427], ["Sb", 0.1147, 0.8739, 0.0403], ["Sb", 0.3689, 0.6224, 0.0462], ["Sb", 0.6311, 0.3757, 0.0428], ["Sb", 0.857, 0.1218, 0.0422], ["Sb", 0.6298, 0.8711, 0.0432], ["Sb", 0.8913, 0.6262, 0.0348], ["In", 0.9671, 0.2661, 0.9991], ["In", 0.2754, 0.9723, 0.0045], ["In", 0.0283, 0.7448, 0.9851], ["In", 0.2311, 0.544, 0.995], ["In", 0.5257, 0.2325, 0.9983], ["In", 0.7046, 0.0034, 0.9884], ["In", 0.4853, 0.7542, 0.0037], ["In", 0.78, 0.469, 0.9964], ["N", 0.4345, 0.9162, 0.8973], ["La", 0.5101, 0.7464, 0.7765], ["La", 0.8207, 0.5292, 0.4957], ["O", 0.1233, 0.374, 0.9273], ["La", 0.2527, 0.9785, 0.897], ["O", 0.3089, 0.6413, 0.6168], ["La", 0.8439, 0.9212, 0.4979], ["La", 0.3965, 0.0091, 0.7005], ["La", 0.0899, 0.0947, 0.5505], ["O", 0.1578, 0.1471, 0.8973], ["O", 0.6939, 0.8249, 0.4912], ["La", 0.3355, 0.4718, 0.5989], ["La", 0.9919, 0.8292, 0.5729], ["La", 0.0127, 0.7565, 0.791], ["O", 0.4023, 0.8576, 0.805], ["N", 0.7169, 0.2887, 0.8905], ["La", 0.2754, 0.5215, 0.4781], ["La", 0.5496, 0.7695, 0.8944], ["N", 0.7077, 0.5482, 0.9544], ["La", 0.9975, 0.5091, 0.8366], ["N", 0.34, 0.9771, 0.6391], ["N", 0.5994, 0.1145, 0.9706], ["La", 0.7634, 0.7167, 0.8329], ["La", 0.0248, 0.7464, 0.8919], ["La", 0.8142, 0.209, 0.7481], ["O", 0.2429, 0.709, 0.4878], ["La", 0.3491, 0.2542, 0.5283], ["O", 0.2863, 0.2603, 0.7864], ["La", 0.7308, 0.6622, 0.7226], ["La", 0.4838, 0.9751, 0.9521], ["La", 0.1085, 0.322, 0.6181], ["La", 0.5815, 0.3024, 0.6079], ["La", 0.7939, 0.93, 0.8988], ["La", 0.4907, 0.9761, 0.6027], ["La", 0.0714, 0.0125, 0.728], ["O", 0.6675, 0.3206, 0.6673], ["La", 0.012, 0.4897, 0.9489], ["O", 0.5099, 0.1547, 0.6282], ["O", 0.2679, 0.3067, 0.5795], ["La", 0.176, 0.9276, 0.627], ["O", 0.5782, 0.7051, 0.8347], ["O", 0.2431, 0.9388, 0.7249], ["O", 0.4437, 0.46, 0.4803], ["La", 0.4922, 0.5491, 0.8407], ["La", 0.1652, 0.5878, 0.6547], ["N", 0.925, 0.834, 0.8433], ["O", 0.9806, 0.8911, 0.4643], ["O", 0.1488, 0.4081, 0.7447], ["O", 0.6742, 0.9959, 0.8606], ["La", 0.4904, 0.9984, 0.8427], ["O", 0.6554, 0.8994, 0.9445], ["O", 0.0966, 0.7005, 0.5475], ["N", 0.3131, 0.0544, 0.8454], ["O", 0.2399, 0.1265, 0.5058], ["O", 0.3251, 0.1683, 0.6864], ["N", 0.5612, 0.9377, 0.6651], ["N", 0.8791, 0.383, 0.4588], ["O", 0.9574, 0.5556, 0.8961], ["La", 0.2516, 0.7641, 0.738], ["La", 0.2248, 0.2214, 0.9505], ["La", 0.0045, 0.2283, 0.8961], ["O", 0.9317, 0.2923, 0.6303], ["La", 0.2631, 0.2274, 0.8513], ["O", 0.623, 0.5597, 0.762], ["La", 0.7362, 0.8577, 0.6447], ["O", 0.3792, 0.64, 0.8795], ["N", 0.1496, 0.394, 0.8311], ["N", 0.3308, 0.2954, 0.9083], ["O", 0.5184, 0.2968, 0.5441], ["O", 0.1018, 0.0884, 0.788], ["O", 0.9818, 0.5312, 0.6626], ["La", 0.6462, 0.6007, 0.611], ["La", 0.3147, 0.158, 0.623], ["O", 0.9213, 0.3518, 0.7742], ["N", 0.6501, 0.5828, 0.4702], ["La", 0.7908, 0.0651, 0.5751], ["La", 0.268, 0.4536, 0.8973], ["La", 0.781, 0.9266, 0.7474], ["La", 0.4823, 0.7718, 0.6611], ["La", 0.4756, 0.2274, 0.7819], ["O", 0.6351, 0.9866, 0.5582], ["N", 0.1346, 0.6378, 0.9607], ["O", 0.4828, 0.0686, 0.4896], ["O", 0.0996, 0.6563, 0.8378], ["O", 0.6269, 0.6286, 0.552], ["La", 0.592, 0.7994, 0.5418], ["O", 0.0382, 0.1642, 0.9597], ["N", 0.9918, 0.2719, 0.5422], ["O", 0.9091, 0.7696, 0.5226], ["O", 0.2966, 0.0507, 0.9546], ["N", 0.9247, 0.5981, 0.7813], ["O", 0.3676, 0.6217, 0.7957], ["La", 0.2829, 0.4439, 0.7906], ["O", 0.0906, 0.7372, 0.6269], ["O", 0.7289, 0.4127, 0.5257], ["La", 0.7518, 0.4739, 0.8977], ["O", 0.9016, 0.0968, 0.8714], ["O", 0.1728, 0.9191, 0.5622], ["La", 0.527, 0.5141, 0.9562], ["O", 0.3861, 0.4065, 0.8424], ["La", 0.2634, 0.7151, 0.5579], ["O", 0.9685, 0.1552, 0.7121], ["O", 0.7809, 0.5351, 0.8407], ["O", 0.7231, 0.078, 0.7229], ["N", 0.2424, 0.409, 0.6532], ["N", 0.7346, 0.7501, 0.8949], ["O", 0.334, 0.532, 0.9497], ["O", 0.0556, 0.1321, 0.4667], ["O", 0.5601, 0.3257, 0.9527], ["N", 0.5354, 0.182, 0.8395], ["La", 0.5643, 0.476, 0.5267], ["La", 0.5145, 0.3007, 0.8896], ["O", 0.1042, 0.4904, 0.5953], ["O", 0.922, 0.5003, 0.548], ["O", 0.3668, 0.8539, 0.9817], ["O", 0.2894, 0.5382, 0.5407], ["O", 0.182, 0.8287, 0.7903], ["O", 0.4223, 0.7786, 0.7183], ["N", 0.1993, 0.8003, 0.8934], ["La", 0.775, 0.4604, 0.7841], ["La", 0.6036, 0.1421, 0.523], ["La", 0.6509, 0.1068, 0.6693], ["La", 0.8436, 0.3489, 0.5705], ["La", 0.9112, 0.2173, 0.4889], ["O", 0.5656, 0.4822, 0.8933], ["O", 0.7731, 0.1156, 0.506], ["La", 0.0535, 0.7221, 0.4874], ["O", 0.3915, 0.0967, 0.5638], ["O", 0.4217, 0.3817, 0.7407], ["La", 0.0061, 0.5219, 0.7312], ["O", 0.4191, 0.8462, 0.5542], ["O", 0.7113, 0.2256, 0.5783], ["N", 0.1114, 0.6724, 0.7143], ["N", 0.1276, 0.1222, 0.6138], ["La", 0.335, 0.975, 0.5204], ["O", 0.793, 0.4905, 0.6139], ["N", 0.939, 0.9917, 0.5511], ["La", 0.7326, 0.7258, 0.9574], ["O", 0.6181, 0.6606, 0.6728], ["O", 0.5964, 0.7819, 0.6068], ["O", 0.802, 0.4913, 0.7182], ["O", 0.8201, 0.054, 0.9502], ["La", 0.307, 0.7194, 0.9357], ["N", 0.7861, 0.0354, 0.6371], ["La", 0.9696, 0.0034, 0.9745], ["O", 0.8695, 0.7515, 0.6173], ["La", 0.2752, 0.9998, 0.7888], ["La", 0.9567, 0.1044, 0.6511], ["N", 0.0762, 0.3207, 0.8465], ["O", 0.2231, 0.3475, 0.4926], ["O", 0.5217, 0.4729, 0.5975], ["N", 0.81, 0.8097, 0.7002], ["O", 0.8278, 0.0925, 0.7931], ["La", 0.0899, 0.4354, 0.5327], ["N", 0.6604, 0.3122, 0.7645], ["N", 0.5267, 0.6988, 0.9525], ["N", 0.0367, 0.9482, 0.6695], ["La", 0.7323, 0.2319, 0.948], ["La", 0.281, 0.3252, 0.7074], ["La", 0.5875, 0.4176, 0.7229], ["N", 0.0697, 0.5418, 0.4809], ["O", 0.3755, 0.8931, 0.4646], ["La", 0.9808, 0.7789, 0.677], ["La", 0.952, 0.5924, 0.6012], ["N", 0.8753, 0.362, 0.9644], ["N", 0.9482, 0.8413, 0.9471], ["O", 0.4277, 0.0678, 0.7626], ["La", 0.8335, 0.4037, 0.6652], ["O", 0.9572, 0.9154, 0.7616], ["La", 0.9624, 0.0095, 0.8216], ["La", 0.2729, 0.74, 0.838], ["O", 0.6908, 0.7869, 0.7716], ["La", 0.7205, 0.1611, 0.8435], ["La", 0.0809, 0.2729, 0.7831]]}, "structure_after_r2scan": {"lattice_angstrom": [[13.113, 0.0, 0.0], [0.0, 13.113, 0.0], [0.0, 0.0, 37.354]], "sites_fractional": [["In", 0.019, 0.9992, 0.4325], ["In", 0.1787, 0.198, 0.4599], ["In", 0.9953, 0.4689, 0.4346], ["In", 0.285, 0.7708, 0.44], ["In", 0.4607, 0.9918, 0.4385], ["In", 0.7824, 0.311, 0.4192], ["In", 0.529, 0.5124, 0.4369], ["In", 0.6824, 0.7153, 0.4466], ["Sb", 0.1349, 0.3495, 0.3976], ["Sb", 0.3464, 0.1411, 0.4035], ["Sb", 0.1412, 0.8691, 0.3922], ["Sb", 0.378, 0.6206, 0.3955], ["Sb", 0.6105, 0.3778, 0.3855], ["Sb", 0.8685, 0.1197, 0.3943], ["Sb", 0.6129, 0.8748, 0.4], ["Sb", 0.8687, 0.6342, 0.4027], ["In", 0.9999, 0.2475, 0.351], ["In", 0.2584, 0.0086, 0.3515], ["In", 0.995, 0.7449, 0.353], ["In", 0.2411, 0.4905, 0.352], ["In", 0.48, 0.2297, 0.3505], ["In", 0.7411, 0.992, 0.3514], ["In", 0.5, 0.7521, 0.3513], ["In", 0.7583, 0.5113, 0.3518], ["Sb", 0.125, 0.125, 0.3072], ["Sb", 0.375, 0.375, 0.3072], ["Sb", 0.125, 0.625, 0.3072], ["Sb", 0.375, 0.875, 0.3072], ["Sb", 0.625, 0.125, 0.3072], ["Sb", 0.875, 0.375, 0.3072], ["Sb", 0.625, 0.625, 0.3072], ["Sb", 0.875, 0.875, 0.3072], ["In", 0.0, 0.0, 0.2633], ["In", 0.25, 0.25, 0.2633], ["In", 0.0, 0.5, 0.2633], ["In", 0.25, 0.75, 0.2633], ["In", 0.5, 0.0, 0.2633], ["In", 0.75, 0.25, 0.2633], ["In", 0.5, 0.5, 0.2633], ["In", 0.75, 0.75, 0.2633], ["Sb", 0.125, 0.375, 0.2194], ["Sb", 0.375, 0.125, 0.2194], ["Sb", 0.125, 0.875, 0.2194], ["Sb", 0.375, 0.625, 0.2194], ["Sb", 0.625, 0.375, 0.2194], ["Sb", 0.875, 0.125, 0.2194], ["Sb", 0.625, 0.875, 0.2194], ["Sb", 0.875, 0.625, 0.2194], ["In", 0.0, 0.25, 0.1755], ["In", 0.25, 0.0, 0.1755], ["In", 0.0, 0.75, 0.1755], ["In", 0.25, 0.5, 0.1755], ["In", 0.5, 0.25, 0.1755], ["In", 0.75, 0.0, 0.1755], ["In", 0.5, 0.75, 0.1755], ["In", 0.75, 0.5, 0.1755], ["Sb", 0.125, 0.125, 0.1316], ["Sb", 0.375, 0.375, 0.1316], ["Sb", 0.125, 0.625, 0.1316], ["Sb", 0.375, 0.875, 0.1316], ["Sb", 0.625, 0.125, 0.1316], ["Sb", 0.875, 0.375, 0.1316], ["Sb", 0.625, 0.625, 0.1316], ["Sb", 0.875, 0.875, 0.1316], ["In", 0.9997, 0.0008, 0.0878], ["In", 0.2482, 0.2516, 0.087], ["In", 0.0011, 0.5002, 0.0856], ["In", 0.2469, 0.7527, 0.089], ["In", 0.5025, 0.9992, 0.0879], ["In", 0.7492, 0.2499, 0.0891], ["In", 0.5044, 0.4948, 0.0888], ["In", 0.7571, 0.7423, 0.0861], ["Sb", 0.1268, 0.3758, 0.0384], ["Sb", 0.3826, 0.1327, 0.0434], ["Sb", 0.121, 0.8721, 0.0407], ["Sb", 0.3657, 0.6168, 0.0479], ["Sb", 0.6296, 0.3723, 0.0433], ["Sb", 0.8642, 0.1166, 0.0435], ["Sb", 0.6272, 0.8716, 0.0443], ["Sb", 0.8871, 0.6263, 0.0372], ["In", 0.9722, 0.2625, 0.0009], ["In", 0.2845, 0.9728, 0.0064], ["In", 0.0228, 0.7409, 0.9871], ["In", 0.2255, 0.5354, 0.9977], ["In", 0.5301, 0.2277, 0.9972], ["In", 0.7194, 0.0093, 0.9927], ["In", 0.4845, 0.7465, 0.0064], ["In", 0.7788, 0.4674, 0.9981], ["N", 0.4449, 0.907, 0.8995], ["La", 0.5028, 0.7402, 0.7771], ["La", 0.8102, 0.5203, 0.4963], ["O", 0.1265, 0.3773, 0.9275], ["La", 0.2654, 0.9733, 0.899], ["O", 0.3061, 0.6262, 0.6164], ["La", 0.8359, 0.9117, 0.4974], ["La", 0.3944, 0.9995, 0.7004], ["La", 0.0795, 0.0873, 0.5502], ["O", 0.1648, 0.1401, 0.8985], ["O", 0.6878, 0.8132, 0.491], ["La", 0.3309, 0.4575, 0.5973], ["La", 0.9869, 0.8212, 0.5725], ["La", 0.0131, 0.7437, 0.7936], ["O", 0.4014, 0.8477, 0.8082], ["N", 0.7318, 0.2891, 0.8902], ["La", 0.2686, 0.5121, 0.4782], ["La", 0.5267, 0.7397, 0.8924], ["N", 0.7066, 0.5375, 0.9544], ["La", 0.0122, 0.4957, 0.838], ["N", 0.3366, 0.9647, 0.6396], ["N", 0.6087, 0.1104, 0.972], ["La", 0.7554, 0.712, 0.8349], ["La", 0.0236, 0.7414, 0.8933], ["La", 0.8194, 0.1958, 0.7473], ["O", 0.2331, 0.7021, 0.4877], ["La", 0.3404, 0.2382, 0.5268], ["O", 0.2835, 0.2466, 0.7851], ["La", 0.716, 0.654, 0.7227], ["La", 0.5034, 0.9579, 0.9539], ["La", 0.1049, 0.3094, 0.6189], ["La", 0.5768, 0.2888, 0.6089], ["La", 0.7936, 0.9236, 0.9008], ["La", 0.486, 0.9618, 0.6024], ["La", 0.072, 0.997, 0.7288], ["O", 0.6641, 0.3206, 0.667], ["La", 0.0084, 0.4846, 0.9487], ["O", 0.5069, 0.1391, 0.6283], ["O", 0.2626, 0.2911, 0.5788], ["La", 0.1714, 0.9173, 0.6275], ["O", 0.5709, 0.692, 0.8339], ["O", 0.2457, 0.9291, 0.7265], ["O", 0.4369, 0.4525, 0.4788], ["La", 0.5383, 0.5183, 0.8267], ["La", 0.1654, 0.5757, 0.6547], ["N", 0.9252, 0.8223, 0.8459], ["O", 0.9719, 0.8774, 0.4633], ["O", 0.1551, 0.4002, 0.7441], ["O", 0.6842, 0.9924, 0.8612], ["La", 0.4998, 0.9906, 0.8443], ["O", 0.6768, 0.9008, 0.951], ["O", 0.0839, 0.681, 0.5484], ["N", 0.3241, 0.0486, 0.8466], ["O", 0.228, 0.1097, 0.5077], ["O", 0.3252, 0.159, 0.6856], ["N", 0.5591, 0.9233, 0.666], ["N", 0.8719, 0.3756, 0.459], ["O", 0.9431, 0.5418, 0.8953], ["La", 0.2496, 0.7528, 0.7392], ["La", 0.231, 0.22, 0.9501], ["La", 0.0112, 0.2221, 0.8948], ["O", 0.9284, 0.2825, 0.6322], ["La", 0.2682, 0.2193, 0.8515], ["O", 0.615, 0.5452, 0.7658], ["La", 0.7331, 0.8408, 0.6444], ["O", 0.3604, 0.6367, 0.8876], ["N", 0.161, 0.3844, 0.8314], ["N", 0.3371, 0.2965, 0.9072], ["O", 0.5099, 0.2837, 0.5438], ["O", 0.1051, 0.0761, 0.7887], ["O", 0.9819, 0.5207, 0.6632], ["La", 0.64, 0.5866, 0.6104], ["La", 0.3118, 0.1453, 0.6222], ["O", 0.9284, 0.3375, 0.7716], ["N", 0.6428, 0.5747, 0.4701], ["La", 0.782, 0.0529, 0.5758], ["La", 0.2732, 0.4551, 0.8987], ["La", 0.7828, 0.9134, 0.7474], ["La", 0.4766, 0.761, 0.6605], ["La", 0.4784, 0.2208, 0.785], ["O", 0.6283, 0.9712, 0.5574], ["N", 0.1276, 0.6307, 0.9642], ["O", 0.4694, 0.0635, 0.4891], ["O", 0.1052, 0.6451, 0.8413], ["O", 0.6177, 0.6141, 0.5515], ["La", 0.5824, 0.7833, 0.5407], ["O", 0.0445, 0.1708, 0.9602], ["N", 0.9837, 0.2614, 0.5436], ["O", 0.9, 0.7614, 0.5228], ["O", 0.2949, 0.0483, 0.9569], ["N", 0.9359, 0.5779, 0.7857], ["O", 0.3731, 0.6101, 0.7966], ["La", 0.294, 0.4353, 0.7905], ["O", 0.0916, 0.7255, 0.6269], ["O", 0.7217, 0.4015, 0.526], ["La", 0.7519, 0.4743, 0.8965], ["O", 0.9101, 0.0879, 0.8721], ["O", 0.1684, 0.898, 0.5618], ["La", 0.526, 0.5047, 0.9539], ["O", 0.4213, 0.3792, 0.8325], ["La", 0.2515, 0.7041, 0.5598], ["O", 0.974, 0.1413, 0.7124], ["O", 0.7308, 0.5292, 0.8372], ["O", 0.7269, 0.0645, 0.7232], ["N", 0.2435, 0.3965, 0.6533], ["N", 0.7189, 0.7417, 0.8956], ["O", 0.3287, 0.522, 0.9542], ["O", 0.0384, 0.1156, 0.4716], ["O", 0.5634, 0.3209, 0.9516], ["N", 0.5478, 0.1708, 0.8406], ["La", 0.5554, 0.4605, 0.5262], ["La", 0.5174, 0.2958, 0.8873], ["O", 0.1023, 0.4764, 0.5954], ["O", 0.9163, 0.4902, 0.5476], ["O", 0.3714, 0.8518, 0.9847], ["O", 0.2844, 0.528, 0.5398], ["O", 0.181, 0.815, 0.7918], ["O", 0.419, 0.7636, 0.7184], ["N", 0.1959, 0.7999, 0.8961], ["La", 0.7853, 0.4509, 0.783], ["La", 0.5933, 0.1271, 0.5229], ["La", 0.6465, 0.0867, 0.6701], ["La", 0.8381, 0.34, 0.5718], ["La", 0.8989, 0.2096, 0.4904], ["O", 0.5605, 0.4802, 0.8917], ["O", 0.7625, 0.1037, 0.5052], ["La", 0.0454, 0.7103, 0.488], ["O", 0.3874, 0.0801, 0.5636], ["O", 0.424, 0.3738, 0.7416], ["La", 0.0128, 0.5114, 0.7317], ["O", 0.4105, 0.8308, 0.554], ["O", 0.7074, 0.2153, 0.5792], ["N", 0.1097, 0.6624, 0.7152], ["N", 0.121, 0.1069, 0.6146], ["La", 0.3243, 0.9589, 0.5209], ["O", 0.7926, 0.4842, 0.6145], ["N", 0.9317, 0.982, 0.5518], ["La", 0.7233, 0.7202, 0.9575], ["O", 0.6106, 0.6478, 0.672], ["O", 0.5926, 0.7683, 0.606], ["O", 0.7972, 0.4889, 0.7194], ["O", 0.8316, 0.0571, 0.9509], ["La", 0.2935, 0.7166, 0.9399], ["N", 0.7801, 0.018, 0.6373], ["La", 0.9809, 0.0023, 0.9713], ["O", 0.8689, 0.7407, 0.6175], ["La", 0.2813, 0.9913, 0.7903], ["La", 0.9535, 0.0892, 0.6516], ["N", 0.0902, 0.3126, 0.8469], ["O", 0.2142, 0.3348, 0.4929], ["O", 0.5174, 0.4582, 0.597], ["N", 0.8054, 0.7928, 0.701], ["O", 0.8362, 0.0854, 0.7937], ["La", 0.0827, 0.4249, 0.532], ["N", 0.6673, 0.3054, 0.7645], ["N", 0.531, 0.6977, 0.9553], ["N", 0.0317, 0.9337, 0.6709], ["La", 0.7403, 0.2328, 0.9477], ["La", 0.2845, 0.3149, 0.7075], ["La", 0.5905, 0.4046, 0.7227], ["N", 0.0667, 0.5324, 0.4799], ["O", 0.3687, 0.8832, 0.4638], ["La", 0.9772, 0.7642, 0.677], ["La", 0.9526, 0.5833, 0.6001], ["N", 0.8778, 0.3601, 0.9696], ["N", 0.949, 0.8381, 0.9482], ["O", 0.4322, 0.0592, 0.7636], ["La", 0.8333, 0.3995, 0.6658], ["O", 0.9576, 0.8999, 0.763], ["La", 0.9673, 0.998, 0.8224], ["La", 0.2743, 0.7264, 0.8407], ["O", 0.686, 0.7789, 0.7728], ["La", 0.7309, 0.1562, 0.8438], ["La", 0.0885, 0.2615, 0.7821]]}, "definitions": "The barrier for holes is the channel's valence edge less the insulator's, and that for electrons is the insulator's conduction edge less the channel's. By our own rule, the glass's valence edge passes over one filled level for every 20 anions, which in oxides usually puts it 0.2 to 0.7 eV under the highest, and with nitrogen can put it further. Its conduction edge passes over up to as many empty levels that are spread over fewer than ten atoms.", "notes_on_the_results": {"caveats": ["The channel has next to no gap in this calculation, and any that the real one has would lower the barrier for electrons."]}, "run_times": ["r²SCAN and HSE06 on the channel's crystal in our DFT code (8 atoms): 59 s on 16 vCPUs (AMD EPYC).", "melt, quench and vibrations of the glass with PET-MAD, 6 runs (92 atoms): 809 to 1,671 s each on 4 vCPUs (AMD EPYC, Intel Xeon).", "r²SCAN relaxation of the glass in our DFT code, 6 runs (92 atoms): 412 to 1,314 s each on 16 vCPUs (AMD EPYC).", "levels of the glass in our DFT code, once with HSE06 and twice with dielectric-dependent PBE0, 6 runs (92 atoms): 327 to 481 s each on 16 vCPUs (AMD EPYC).", "melt and quench of the insulator on the channel with PET-MAD, 10 runs (262 atoms): 718 to 1,520 s each on 16 vCPUs (AMD EPYC, Intel Xeon).", "r²SCAN relaxation of the stack in our DFT code, 10 runs (262 atoms): 1,442 to 2,694 s each on 16 vCPUs (Intel Xeon)."]}